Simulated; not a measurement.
{"formula": "Co7Al12", "space_group": "P-1", "property": "surface energy and work function", "of": {"face": "(1 0 0)", "termination": "Co, with 2 Al at 0.43 Å beneath it as cut"}, "method": {"name": "r²SCAN on a slab", "program": "dft", "known_error": "In our r²SCAN tests on four faces of Fe and Ni, work functions were 0.25 to 1.0 eV too low, and Fe's mean surface energy matched measurement; other magnets' are untested."}, "notes": ["The slab was started in the crystal's magnetic order, and no other was tried at the face.", "The surface stress is rough: in our test on one face of a metal, it went from 0.8 to 1.9 N/m with the mesh and the thickness.", "The moments are sizes, for each element's outermost atoms, however deep those lie. Each is within a sphere whose radius is about 0.4 of its atom's shortest bond, so a change in that bond at the face changes the value by that alone.", "The slab is bare and stoichiometric. A learned potential (PET-OMat) chose its cut and starting positions, from which r²SCAN relaxed it. A reconstruction may have been missed, and no other thickness was tried.", "The remaining notes are on the crystal's structure and ground state.", "r²SCAN puts the magnetic metals Cr, Fe and Co too low in energy beside many of their compounds, so one that has been made can seem unstable, most of all where that element is among its competing phases.", "r²SCAN can give a metal moments that are too large, or that the real one lacks, and can choose the wrong order."], "caution": "The crystal's structure or ground state is in some doubt; see the notes after the results.", "structure": {"cell": {"a": 4.68, "b": 6.308, "c": 8.667, "alpha": 88.38, "beta": 73.99, "gamma": 83.53}, "sites": [["Co", "1a", 0, 0, 0], ["Co", "2i", 0.1139, 0.3584, 0.1125], ["Co", "2i", 0.2443, 0.5197, 0.5818], ["Co", "2i", 0.4346, 0.8566, 0.4038], ["Al", "2i", 0.1195, 0.1874, 0.4913], ["Al", "2i", 0.1857, 0.2932, 0.8235], ["Al", "2i", 0.256, 0.8589, 0.7015], ["Al", "2i", 0.2889, 0.5405, 0.3023], ["Al", "2i", 0.338, 0.0031, 0.1653], ["Al", "2i", 0.3397, 0.6659, 0.97]], "relaxed_in": "r²SCAN", "starting_structure": "a guess, made by putting other elements into another crystal's structure, and relaxing or resizing it with learned potentials", "slab": {"atoms": 114, "thickness_A": 13.4, "surface_cell": {"a": 8.67, "b": 12.62, "gamma": 91.6}}}, "values": {"surface_energy_J_per_m2": 1.86, "work_function_eV": 4.26, "tensile_surface_stress_averaged_over_directions_N_per_m": 2.0, "outer_atoms_move_out_from_slab_middle_A": {"Co": -0.08}, "moment_within_spheres_of_topmost_atoms_μB": {"Co": 1.65}, "their_moment_within_spheres_in_the_crystal_μB": {"Co": 0.14}}, "ground_state": {"method": "r²SCAN", "program": "dft", "energy_above_hull_meV_per_atom": 66, "magnetic_order": "antiferromagnetic", "kind_of_order_is_decided_in_this_method": false}, "notes_on_the_results": {"notes": ["The cut breaks 29.3 Al–Al (2.56 to 3.11 Å), 22.0 Co–Al (2.39 to 3.03 Å) and 7.3 Co–Co (2.41 to 2.72 Å) bonds per nm², for the two new faces together.", "The remaining notes are on the crystal's structure and ground state.", "The magnetic order is undecided, since the lowest states are too close to rank with confidence."]}, "run_times": {"this_property": ["The learned potential PET-OMat, first guess at the structure, which DFT may not use (38 atoms): 10 s on 4 vCPUs (AMD EPYC).", "The learned potential PET-OMat, screening and relaxations of candidate slabs, 4 runs: from 61 s (at most 96 atoms, 1 face) to 3.6 min (at most 171 atoms, 9 faces) on 16 vCPUs (Intel Xeon), summing to 8.2 min.", "r²SCAN relaxation in a fixed cell, 5 runs (spin-polarised, cell with vacuum): from 8.8 min (76 atoms, 24 k-points, 6 steps) to 30 min (76 atoms, 24 k-points, 10 steps) on 16 vCPUs (Intel Xeon), summing to 1.7 h.", "r²SCAN single point, 9 runs (spin-polarised): from 4.9 min (38 atoms, 84 k-points, cell with vacuum) to 21 min (114 atoms, 35 k-points, cell with vacuum) on 16 vCPUs (Intel Xeon), summing to 1.8 h.", "Together these used 57 vCPU-hours.", "These runs were for 5 cuts of its faces together."]}}